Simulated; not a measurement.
{"material": "amorphous SiO₂/largely crystalline HfO₂ with an oxide layer of 50% Ga and 50% Tc", "family": "dipole layers between amorphous silica and largely crystalline hafnia", "design": {"dopant": "Ga", "codopant": "Tc", "share": 50}, "added_cations_1e14_per_cm2": {"Ga": 3.63, "Tc": 3.63}, "method": "Learned potentials made this structure. NEP89 quenched the two films, and PET-MAD relaxed them, and then, with every mass set to 25 u, melted the middle of the stack at 5000 K, held it at 3200 K for 4.5 ps, cooled it to 1400 K in 9 ps and then to 100 K, and relaxed it. r²SCAN at 500 eV (PAW, Γ point, dipole correction) then relaxed it for up to 12 steps, towards 0.12 eV/Å. Atoms tagged 0 stayed where the potentials put them, and those tagged 2 moved as one body. The undoped stacks' and crystalline oxides' values were calculated beforehand in the DFT code, with the same PAW files. A threshold shift is the vacuum step of a blank, which is the same stack with a layer of HfO₂, less this stack's. In trials with Tc alone, no chain of bonds joined the silica to the hafnia in 8 of 11 cells. The shift of such a cell is that of two separate faces with the oxide between them, and not of a bonded gate stack.", "check_against_measurements": "This method missed its check: for six elements, differences between mean shifts were 0.32 V off, where 0.25 was allowed and predicting no change gives 0.44. That supports a large change's direction, and not its size. The other quantities are unchecked. No measured shift was compared for Ga. No measured shift was compared for Tc.", "limits": "There is no silicon channel, gate metal or fixed charge, and the layer was put at the interface by hand. The potentials have no explicit long-range electrostatics. PET-MAD's energies favour large dipoles more than r²SCAN's do, so it probably exaggerates differences between layers. The slab's free faces can set its gap. The melt's height is fixed by an assumed volume for each oxide, which the added thickness mostly repeats.", "note": "This is one small glass. Its step scatters from glass to glass by 0.6 to 1.2 V, depending on the layer, so only the mean of many is a prediction. A state's shares are as the DFT code divides it among the atoms, and another division would give other shares.", "zero_of_the_shifts": "The blank only adds HfO₂ to HfO₂, which should shift nothing, yet its vacuum step lies 0.26 ± 0.05 V from that of the stack with no layer, for an unknown cause. So the zero of these shifts is unsure by about that much, and those from the blank were mostly more negative than the measured ones. This layer's mean shift is negative from the blank and positive from the stack with no layer, so the calculation doesn't show which way it moves a threshold.", "threshold_shift_of_all_cells_V": {"mean": -0.066, "standard_error": 0.079, "cells": 108, "mean_from_the_stack_with_no_layer": 0.228}, "r2SCAN": {"vacuum_step_hafnia_less_silica_eV": -2.174, "slab_gap_eV": 1.2, "highest_filled_state_shares": {"O": 0.95, "Si": 0.0, "Hf": 0.01, "Ga": 0.04, "Tc": 0.0}, "lowest_empty_state_shares": {"O": 0.49, "Si": 0.0, "Hf": 0.01, "Ga": 0.02, "Tc": 0.48}, "threshold_shift_V": 0.175, "largest_force_left_eV_per_angstrom": 0.09, "dopants": {"Ga": {"effective_coordination_number": 3.83, "oxygen_bond_angstrom": 1.854, "share_of_its_oxygens_on_Si": 0.09, "share_of_its_oxygens_on_Hf": 0.64}, "Tc": {"effective_coordination_number": 3.82, "oxygen_bond_angstrom": 1.707, "share_of_its_oxygens_on_Si": 0.06, "share_of_its_oxygens_on_Hf": 0.31}}, "Si_O_Si_bridges": 47, "oxygens_on_one_Si": 2, "O_O_bonds": 0}, "HSE06_on_that_structure": {"vacuum_step_hafnia_less_silica_eV": -2.247, "slab_gap_eV": 2.237}, "structure_from_the_learned_potentials": {"cell_angstrom": [10.5, 10.5, 30.0], "elements": "O O O O Si O O Si O O O Si O O Si O O Si O O O O O O O O O O Si O Si O Si O O Si O Si O O O O Si O Si O O Si O O Si Si Si O O Si O O O O O Si Si O Si Si O Si Si Si O O O O O O O O O O O Hf Hf O Hf Hf O O O O O O O O O O O O O Hf O Hf O Hf O O O Hf O O O O Hf O O O O O Hf O Hf O Hf Hf Hf Hf Hf Hf Hf Hf O O O Hf Hf O O Hf O O O Hf O Hf Ga O O Ga O O O O O O O O O Tc O Tc Ga O Tc O O Ga O O O O Tc O", "tags": "1011110101001111001100110100100110001000100101010101011100000001010010011121111122212121112221212222221212111222111122121121111121221222222211121111111111111111111111111111", "positions_angstrom": [[1.421, 1.94, 9.692], [8.316, 8.392, 5.187], [5.157, 4.261, 11.738], [1.84, 0.371, 11.692], [2.557, 1.566, 10.837], [8.42, 4.863, 11.831], [6.318, 6.711, 5.009], [4.609, 2.951, 12.551], [1.421, 1.264, 5.262], [6.349, 0.716, 9.952], [6.534, 1.057, 5.688], [5.37, 5.598, 5.7], [4.633, 9.168, 10.071], [4.369, 5.085, 9.31], [8.566, 9.073, 11.264], [10.355, 3.143, 12.111], [9.181, 1.003, 5.329], [1.27, 0.757, 8.56], [7.658, 10.237, 11.956], [8.007, 2.25, 11.355], [0.269, 9.429, 5.463], [5.67, 9.144, 5.495], [8.215, 7.591, 11.839], [3.226, 7.401, 8.865], [2.613, 5.385, 7.304], [6.572, 6.044, 10.429], [7.86, 4.992, 7.865], [8.038, 2.604, 7.045], [5.078, 5.499, 10.72], [3.978, 0.631, 5.463], [2.709, 4.539, 5.919], [9.117, 6.234, 9.747], [3.575, 7.965, 10.359], [3.137, 3.019, 6.216], [5.168, 0.045, 7.761], [8.206, 8.943, 8.088], [1.109, 9.869, 9.359], [0.126, 0.5, 5.846], [1.202, 4.577, 5.327], [2.591, 0.856, 7.633], [9.088, 3.899, 14.584], [9.595, 8.329, 7.509], [6.825, 8.054, 5.77], [4.239, 6.791, 11.26], [2.78, 1.459, 6.132], [3.807, 1.074, 9.932], [8.992, 4.563, 5.525], [8.065, 6.219, 11.001], [10.44, 6.802, 5.535], [5.648, 1.685, 12.305], [10.389, 5.257, 6.008], [1.157, 9.584, 10.966], [3.793, 6.082, 8.144], [10.158, 9.327, 11.5], [9.422, 3.659, 9.669], [6.886, 1.092, 11.434], [3.939, 5.173, 5.032], [8.042, 10.459, 7.522], [7.034, 8.044, 7.399], [0.086, 0.824, 7.458], [4.993, 6.322, 7.101], [9.786, 8.22, 5.894], [7.77, 4.099, 6.515], [8.21, 9.008, 9.68], [9.235, 4.966, 8.734], [4.966, 0.106, 9.376], [6.305, 4.276, 5.857], [5.329, 0.082, 6.138], [9.018, 3.476, 11.227], [7.97, 1.132, 6.41], [10.423, 5.112, 7.642], [2.202, 8.361, 11.129], [3.566, 8.802, 15.042], [9.963, 3.573, 21.342], [5.741, 7.048, 24.937], [1.903, 7.006, 21.181], [1.558, 1.001, 18.72], [7.145, 3.514, 20.834], [4.623, 0.002, 21.31], [5.972, 8.626, 16.43], [8.504, 1.796, 23.175], [1.784, 8.793, 24.564], [4.37, 0.045, 23.464], [4.424, 3.241, 14.101], [9.618, 3.546, 23.464], [6.031, 5.324, 20.874], [5.782, 5.291, 22.981], [8.319, 0.06, 17.445], [6.889, 1.335, 19.138], [7.961, 3.332, 17.716], [8.183, 7.042, 24.99], [2.931, 0.044, 24.988], [3.255, 5.295, 23.176], [1.9, 0.104, 21.075], [0.49, 7.046, 24.936], [9.889, 5.328, 19.392], [5.741, 3.544, 24.939], [0.534, 8.792, 22.978], [2.932, 3.544, 24.991], [1.783, 5.294, 24.563], [8.183, 0.044, 24.988], [7.036, 8.793, 24.565], [4.64, 8.786, 19.425], [1.784, 1.792, 24.564], [1.884, 3.324, 20.519], [0.532, 5.295, 22.977], [9.878, 0.016, 21.334], [0.744, 8.778, 20.872], [4.645, 7.067, 21.364], [3.254, 1.796, 23.175], [8.506, 8.794, 23.174], [8.503, 5.295, 23.174], [8.678, 7.07, 19.656], [6.198, 1.699, 15.894], [4.655, 3.637, 21.195], [2.463, 3.259, 17.44], [8.182, 3.546, 24.991], [5.782, 1.786, 22.982], [3.327, 7.088, 19.716], [0.531, 1.785, 22.98], [3.626, 3.801, 19.189], [7.151, 10.491, 21.174], [7.034, 1.792, 24.566], [6.012, 8.78, 20.902], [3.324, 10.4, 19.637], [0.878, 5.209, 20.805], [0.663, 1.763, 20.869], [8.686, 3.663, 19.57], [4.369, 3.545, 23.468], [5.799, 1.77, 20.792], [2.932, 7.044, 24.989], [5.782, 8.792, 22.981], [1.934, 0.931, 15.88], [9.62, 0.045, 23.462], [7.035, 5.294, 24.566], [3.254, 8.794, 23.174], [0.491, 3.546, 24.933], [4.37, 7.046, 23.465], [5.742, 0.045, 24.937], [0.491, 0.044, 24.936], [2.103, 8.723, 19.343], [8.527, 0.035, 19.706], [7.299, 8.727, 19.195], [9.62, 7.045, 23.462], [6.583, 4.683, 17.535], [0.291, 5.792, 16.248], [1.279, 3.329, 14.639], [7.258, 1.646, 17.3], [3.555, 7.353, 17.367], [7.214, 7.044, 21.086], [6.319, 4.932, 15.794], [7.338, 5.464, 19.079], [9.923, 1.316, 14.282], [2.247, 5.415, 19.248], [3.135, 2.644, 11.874], [0.72, 8.491, 16.444], [10.355, 2.375, 16.924], [10.076, 7.302, 16.104], [8.641, 7.44, 17.308], [10.294, 2.92, 13.952], [7.514, 8.948, 17.345], [9.898, 7.044, 21.302], [4.193, 8.738, 16.578], [3.723, 10.181, 17.4], [9.49, 7.528, 14.548], [5.435, 3.325, 15.596], [4.747, 5.55, 19.366], [9.59, 1.814, 19.518], [5.036, 3.62, 17.698], [9.789, 8.82, 19.439], [1.441, 1.88, 17.162], [4.155, 1.762, 19.514]]}, "structure_after_r2SCAN": {"cell_angstrom": [10.5, 10.5, 30.0], "elements": "O O O O Si O O Si O O O Si O O Si O O Si O O O O O O O O O O Si O Si O Si O O Si O Si O O O O Si O Si O O Si O O Si Si Si O O Si O O O O O Si Si O Si Si O Si Si Si O O O O O O O O O O O Hf Hf O Hf Hf O O O O O O O O O O O O O Hf O Hf O Hf O O O Hf O O O O Hf O O O O O Hf O Hf O Hf Hf Hf Hf Hf Hf Hf Hf O O O Hf Hf O O Hf O O O Hf O Hf Ga O O Ga O O O O O O O O O Tc O Tc Ga O Tc O O Ga O O O O Tc O", "tags": "1011110101001111001100110100100110001000100101010101011100000001010010011121111122212121112221212222221212111222111122121121111121221222222211121111111111111111111111111111", "positions_angstrom": [[1.437, 1.932, 9.696], [8.316, 8.392, 5.187], [5.138, 4.231, 11.742], [1.849, 0.352, 11.685], [2.574, 1.543, 10.83], [8.526, 4.829, 11.866], [6.318, 6.711, 5.009], [4.631, 2.896, 12.536], [1.421, 1.264, 5.262], [6.378, 0.687, 9.93], [6.534, 1.057, 5.688], [5.37, 5.598, 5.7], [4.654, 9.157, 10.077], [4.388, 5.088, 9.309], [8.581, 9.04, 11.258], [10.406, 2.987, 12.025], [9.181, 1.003, 5.329], [1.27, 0.757, 8.56], [7.679, 10.21, 11.951], [8.006, 2.237, 11.354], [0.269, 9.429, 5.463], [5.67, 9.144, 5.495], [8.237, 7.564, 11.858], [3.235, 7.397, 8.874], [2.613, 5.385, 7.304], [6.616, 5.964, 10.486], [7.86, 4.992, 7.865], [8.038, 2.604, 7.045], [5.096, 5.473, 10.724], [3.978, 0.631, 5.463], [2.709, 4.539, 5.919], [9.133, 6.219, 9.764], [3.601, 7.952, 10.363], [3.137, 3.019, 6.216], [5.168, 0.045, 7.761], [8.206, 8.943, 8.088], [1.121, 9.866, 9.357], [0.126, 0.5, 5.846], [1.202, 4.577, 5.327], [2.591, 0.856, 7.633], [9.27, 3.355, 14.59], [9.595, 8.329, 7.509], [6.825, 8.054, 5.77], [4.281, 6.783, 11.258], [2.78, 1.459, 6.132], [3.826, 1.059, 9.931], [8.992, 4.563, 5.525], [8.11, 6.175, 11.038], [10.44, 6.802, 5.535], [5.658, 1.632, 12.263], [10.389, 5.257, 6.008], [1.174, 9.56, 10.957], [3.793, 6.082, 8.144], [10.174, 9.293, 11.486], [9.411, 3.644, 9.652], [6.908, 1.056, 11.41], [3.939, 5.173, 5.032], [8.042, 10.459, 7.522], [7.034, 8.044, 7.399], [0.086, 0.824, 7.458], [4.993, 6.322, 7.101], [9.786, 8.22, 5.894], [7.77, 4.099, 6.515], [8.214, 8.982, 9.682], [9.235, 4.966, 8.734], [4.983, 0.09, 9.37], [6.305, 4.276, 5.857], [5.329, 0.082, 6.138], [9.048, 3.434, 11.211], [7.97, 1.132, 6.41], [10.423, 5.112, 7.642], [2.228, 8.347, 11.134], [4.07, 8.41, 14.746], [10.458, 3.244, 21.046], [6.255, 6.715, 24.641], [2.4, 6.677, 20.886], [2.045, 0.651, 18.423], [7.636, 3.177, 20.529], [5.127, -0.338, 21.011], [6.459, 8.312, 16.131], [9.018, 1.464, 22.879], [2.298, 8.46, 24.268], [4.884, -0.288, 23.168], [4.541, 3.119, 14.11], [10.132, 3.214, 23.168], [6.523, 4.996, 20.578], [6.296, 4.958, 22.685], [8.779, -0.262, 17.14], [7.36, 0.993, 18.839], [8.429, 2.991, 17.437], [8.697, 6.71, 24.694], [3.445, -0.289, 24.692], [3.769, 4.962, 22.88], [2.404, -0.225, 20.785], [1.004, 6.713, 24.64], [10.378, 5.0, 19.101], [6.255, 3.211, 24.643], [1.047, 8.46, 22.683], [3.446, 3.211, 24.696], [2.297, 4.961, 24.268], [8.696, -0.289, 24.692], [7.55, 8.46, 24.269], [5.138, 8.454, 19.124], [2.298, 1.459, 24.268], [2.369, 2.986, 20.222], [1.046, 4.962, 22.682], [10.379, -0.318, 21.03], [1.24, 8.453, 20.572], [5.148, 6.738, 21.066], [3.768, 1.463, 22.879], [9.02, 8.461, 22.879], [9.017, 4.962, 22.878], [9.169, 6.737, 19.37], [6.621, 1.436, 15.589], [5.148, 3.306, 20.9], [2.943, 2.899, 17.138], [8.696, 3.213, 24.695], [6.296, 1.453, 22.686], [3.818, 6.753, 19.421], [1.045, 1.452, 22.684], [4.106, 3.466, 18.9], [7.662, 10.151, 20.875], [7.548, 1.46, 24.27], [6.511, 8.45, 20.601], [3.82, 10.066, 19.339], [1.366, 4.882, 20.508], [1.156, 1.425, 20.576], [9.179, 3.329, 19.27], [4.883, 3.213, 23.172], [6.29, 1.437, 20.493], [3.446, 6.711, 24.693], [6.296, 8.459, 22.685], [2.369, 0.556, 15.582], [10.134, -0.288, 23.166], [7.548, 4.961, 24.27], [3.768, 8.461, 22.878], [1.005, 3.213, 24.638], [4.884, 6.713, 23.169], [6.256, -0.288, 24.641], [1.004, -0.288, 24.64], [2.596, 8.394, 19.053], [9.018, -0.293, 19.393], [7.789, 8.386, 18.884], [10.134, 6.712, 23.166], [7.08, 4.36, 17.257], [0.658, 5.226, 16.099], [1.49, 2.926, 14.43], [7.697, 1.32, 16.985], [4.07, 7.0, 17.089], [7.716, 6.717, 20.8], [6.731, 4.659, 15.546], [7.831, 5.138, 18.803], [10.202, 0.858, 13.991], [2.734, 5.08, 18.96], [3.146, 2.605, 11.888], [1.305, 7.885, 16.195], [10.811, 1.99, 16.696], [10.588, 6.778, 15.84], [9.133, 7.091, 16.988], [10.48, 2.504, 13.805], [8.02, 8.608, 17.038], [10.4, 6.712, 21.004], [4.684, 8.383, 16.285], [4.188, 9.822, 17.096], [10.118, 6.972, 14.243], [5.791, 3.06, 15.407], [5.235, 5.214, 19.078], [10.078, 1.482, 19.233], [5.524, 3.28, 17.44], [10.28, 8.487, 19.139], [1.912, 1.523, 16.863], [4.637, 1.427, 19.229]]}, "run_times": ["melt and quench of 2 cells with the learned potential PET-MAD, 64 runs (172 atoms): 3,094 to 6,171 s each on 4 vCPUs (AMD EPYC, Intel Xeon).", "r²SCAN relaxation, 128 runs (172 atoms): 133 to 1,219 s each on 16 vCPUs (AMD EPYC, Intel Xeon).", "HSE06 single point, 4 runs (172 atoms): 680 to 1,584 s each on 16 vCPUs (AMD EPYC, Intel Xeon)."]}